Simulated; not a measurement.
{"formula": "Ni8Sb", "space_group": "I4/mmm", "property": "magnetocrystalline anisotropy and orbital moments", "method": {"name": "r²SCAN with spin–orbit coupling, in the projected form, by second variation, summed by tetrahedra, without the spins' canting", "program": "dft", "known_error": "On 20 ferromagnetic metals in our tests, given their measured structures and orders, it had the measured easy direction for 16 and the anisotropy constant within a factor of two for 10, but another order can reverse its sign. r²SCAN has no unique form for spins that can tilt. On 60 random magnets with small cells, in the DFT code but with smearing, older PAW data and coarser k-meshes, the spin–orbit part in its multicollinear form, which we trust less, differed from the projected form's by a median of 21%, and had the other sign for 6."}, "notes": ["The anisotropy is for 0 K, and includes the dipolar energy. We haven't tested the orbital moments against measurements.", "An element's sites are numbered as they come in the structure.", "The remaining notes are on the crystal's structure and ground state.", "r²SCAN can give a metal moments that are too large, or that the real one lacks, and can choose the wrong order."], "values": {"anisotropy_constant_MJ_per_m3": -0.6, "anisotropy_energy_meV_per_magnetic_atom": -0.048, "easy_plane_at_right_angles_to": "c", "direction_is_clear_of_the_k_point_error": true, "field_that_turns_it_out_of_the_plane_T": 3.5, "spin_magnetisation_T": 0.43, "orbital_moments_μB": {"spins along c": {"Ni1": 0.032, "Ni2": 0.039}, "spins along a": {"Ni1": 0.027, "Ni2": 0.045}}}, "structure": {"cell": {"a": 7.548, "c": 3.608}, "sites": [["Ni", "8h", 0.3278, 0.3278, 0], ["Ni", "8i", 0.3406, 0, 0], ["Sb", "2a", 0, 0, 0]], "relaxed_in": "r²SCAN", "starting_structure": "a calculated one from the Alexandria database"}, "ground_state": {"method": "r²SCAN", "program": "dft", "energy_above_hull_meV_per_atom": 56, "magnetic_order": "ferromagnetic"}, "notes_on_the_results": {"notes": ["Spin–orbit coupling is added to the collinear state by second variation. In r²SCAN the spin moments within atomic spheres are Ni1 0.42, Ni2 0.64 μB.", "The spins lie in the plane at right angles to c. Along c they cost 0.048 meV per magnetic atom more, so K = −0.60 MJ/m³, to within about 0.08 from the k-points and how they are summed.", "In meV per magnetic atom, the energy along a less that along c is made of −0.047 from spin–orbit coupling in second variation with smearing, −0.001 from removing the smearing and +0.000 from the dipolar fields between the atoms (without a sample's shape). Half the change in each element's spin–orbit energy is Ni −0.048, Sb +0.001. That splits what two elements cause together equally between them, and would add up to the first part if second order were exact.", "Orbital moments are means over a site's atoms, projected on orthogonalised (Löwdin) atomic orbitals, in second variation, and positive where parallel to the atom's spin.", "As a magnet it has no easy axis, and so no magnetic hardness.", "The dipolar part is summed over the spin density of the run without spin–orbit coupling. It leaves out each atom's field on itself, taking an atom to be all the points that lie nearest to it.", "In its projected form, r²SCAN sees the spin density only along the direction that is being tested, so a tilt of the spins away from that direction has no exchange field. Symmetry lets the spins cant when they lie along some of these directions. The projected form leaves out the energy of that canting, which can exceed the whole anisotropy, and reverse its sign.", "The finest k-mesh has 2,880 points. The directions' energies are summed on it by tetrahedra, which have no smearing but converge more slowly with the k-mesh. The density, the spin and orbital moments and the elements' shares have a Gaussian smearing of 0.1 eV. The PAW data and the cutoff, of 528 eV, are the defaults of the DFT code."]}, "run_times": {"this_property": ["r²SCAN single point (9 atoms, 360 k-points, spin-polarised): 26 s on 4 vCPUs (Intel Xeon).", "NumPy and SciPy, dipolar sum over the spin density: 6 s on 4 vCPUs (Intel Xeon).", "r²SCAN single point with force-theorem magnetic anisotropy, continued from the converged state (9 atoms, 360 k-points, 2,880-point k-mesh for the non-self-consistent bands, spin-polarised): 4.2 min on 4 vCPUs (Intel Xeon).", "Together these used 19 vCPU-minutes."]}}